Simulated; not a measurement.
{"formula": "LaYAsTe", "space_group": "R3m", "property": "orbital make-up of the electronic states", "method": {"name": "r²SCAN+rVV10, with Löwdin's projections of the states", "program": "our DFT code", "known_error": "In our tests on 61 crystals, our DFT code and VASP agreed within 0.05 eV on a centre and 1 point on a share nine times in ten, but another choice of orbitals often changes a share by 10 to 60% of itself, and typically moves a centre by 0.1 eV, or by 0.3 for an early metal's d and 0.7 for a metal's p."}, "notes": ["Our DFT code projects the states on free atoms' orbitals, made orthogonal by Löwdin's method, and our own script averages over energy, so counts and shares are approximate.", "A shell's centre is the mean energy of the middle 80% of its filled states, over all its element's atoms, and its marks are the means around their 10% and 90% points. Its count includes its share of the bonds, so a formally empty shell has one too.", "Energies are from the Fermi level, and states are counted down to −12 eV, or −17 for La 5d, Y 4d, As 4s, As 4p, Te 5s and Te 5p. A shell may have gaps between its marks, so its centre is a mean and needn't be a level. Weight in a distant band can pull a mark far out, and the centre too.", "Densities of states are of both spins, and are converged to about 5%, except beside narrow peaks and in dips. Those at the Fermi level are averaged over about 0.1 eV, so beside a steep edge they take in its tail.", "The rest of the states lies in shells that aren't named, such as most elements' outer s, or in no orbital, as between the atoms. Most metals' empty p shells aren't projected on, so their neighbours' counts and shares take in part of that weight.", "The d shells of La and Y are wide enough to take in part of the neighbours' states, so their weight in the filled states and at the Fermi level can be too high.", "The f shell of La is empty in the free atom, so its count is mixed in from other states, and its weight in the filled states and at the Fermi level depends much on the projection.", "These states are calculated without spin–orbit coupling, which would split Te 5p."], "values": {"filled_shells": {"La 5d": {"electrons_per_atom": 2.1, "centre_eV": null, "lower_mark_eV": null, "upper_mark_eV": -0.3}, "La 4f": {"electrons_per_atom": 0.2, "centre_eV": -2.31, "lower_mark_eV": -4.6, "upper_mark_eV": -0.2}, "Y 4d": {"electrons_per_atom": 2.0, "centre_eV": null, "lower_mark_eV": null, "upper_mark_eV": -0.4}, "As 4s": {"electrons_per_atom": 1.5, "centre_eV": -10.96, "lower_mark_eV": -11.1, "upper_mark_eV": -10.8}, "As 4p": {"electrons_per_atom": 3.8, "centre_eV": -2.95, "lower_mark_eV": -4.2, "upper_mark_eV": -2.4}, "Te 5s": {"electrons_per_atom": 1.6, "centre_eV": -12.2, "lower_mark_eV": -12.5, "upper_mark_eV": -11.8}, "Te 5p": {"electrons_per_atom": 4.5, "centre_eV": -3.87, "lower_mark_eV": -4.9, "upper_mark_eV": -2.6}}, "states_at_the_fermi_level_per_eV_per_atom": 0.41, "mean_states_per_eV_per_atom_in_ranges_from_the_fermi_level": {"−1.5 to 0 eV": 0.17, "−0.3 to 0 eV": 0.38, "0 to 0.3 eV": 0.41, "0 to 1.5 eV": 0.76}, "shares_at_the_fermi_level_percent": {"La 5d": 43, "Y 4d": 36, "La 4f": 7, "Te 5p": 5, "As 4p": 4, "the rest": 4}, "states_at_the_fermi_level_per_eV_per_atom_of_its_element": {"La 5d": 0.71, "La 4f": 0.11, "Y 4d": 0.59, "As 4s": 0.003, "As 4p": 0.066, "Te 5s": 0.003, "Te 5p": 0.079}}, "structure": {"cell": {"a": 4.297, "c": 21.761}, "sites": [["La", "3a", 0, 0, 0], ["Y", "3a", 0, 0, 0.4808], ["As", "3a", 0, 0, 0.7457], ["Te", "3a", 0, 0, 0.2354]], "relaxed_in": "r²SCAN+rVV10", "starting_structure": "a calculated one from the Alexandria database"}, "ground_state": {"method": "r²SCAN+rVV10", "program": "our DFT code", "energy_above_hull_meV_per_atom": 13, "magnetic_order": "none"}, "notes_on_the_results": {"notes": ["Part of La 5d lies far down, among the s bands, which pull its lower mark down to −8.8 eV, and can pull its centre too, which comes out at −3.15 eV, so neither is given as a value.", "Part of Y 4d lies far down, among the s bands, which pull its lower mark down to −8.9 eV, and can pull its centre too, which comes out at −3.26 eV, so neither is given as a value.", "Within 1.5 eV of the Fermi level the density of states, per eV and atom and averaged over about 0.1 eV, is highest (2.07) at the upper end of that range. Unaveraged, it is under 0.002, as in a gap or a very light band, from about −1.62 to −1.27 eV."]}, "run_times": {"this_property": ["Our DFT code, r²SCAN+rVV10 single point with density of states (4 atoms, 10×10×10 k-mesh, 18×18×18 k-mesh for the density of states): 30 s on 16 vCPUs (AMD EPYC)."]}}